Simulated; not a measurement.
{"fragment": "CH2C(O)NC", "formula": "C3H2NO", "face": "Ru(10-15)", "about": "Part of a network of reactions for the thermal atomic layer deposition of Ru on itself. The slab was cut from the crystal at rev-vdW-DF2's lattice (a = 2.711, c = 4.276 Å), and is 7.2 Å thick, with its lowest 50% of atoms held. It has narrow (0001) terraces, between steps of both close-packed sorts. In rev-vdW-DF2's tests of this slab with Cl, CO and an adatom, a finer k-mesh than the energies' moved an energy of adsorption by up to 0.01 eV (0.6%), a wider cell (where the site was the same) by 0.01 eV (0.6%), and more held layers by 0.13 eV (7.0%), where the percentages are of those energies' mean size.", "method": "Plane-wave PAW DFT. rev-vdW-DF2 made the structures and vibrations, from starts that learned potentials proposed, and r²SCAN+rVV10, optB88-vdW and RPBE are single points on those structures. optB88-vdW is close kin to rev-vdW-DF2, so their agreement shows little, and RPBE has no dispersion, so it binds large fragments too weakly. A star marks what is adsorbed. Each fragment is alone in its cell on a clean face, where a film that grows is crowded and rough. Energies are electronic, with no zero-point energy unless they say so. The slab is Ru80, with its lowest 40 atoms held, in a cell of 1.35 nm² by 22.5 Å, with a dipole correction. Its k-mesh is 2×2 shifted for structures and 3×3 for energies, which are extrapolated from a Gaussian smearing of 0.2 eV. Each energy had a search for lower electronic states. rev-vdW-DF2's also tested for a magnet, and the other methods have spin only where it found one. Free molecules and solids were relaxed in rev-vdW-DF2 too, in cells and meshes of their own, and each method has one cutoff for them and the slab. Atoms count as bonded within 1.22 times the sum of their covalent radii plus 0.1 Å, and hollows of different stacking aren't told apart. Wavenumbers are with the slab held still, so by the reduced mass the stretch of a bond to one of its atoms is too low, by up to about half where that atom is much the lighter.", "search": "The learned potential PET-MAD relaxed 112 starts, which were made by docking it at random sites. It then tried 96 changes to the lowest. Another learned potential relaxed 144 more starts. DFT relaxed 5 of the proposed structures.", "known_errors": ["Against 9 binding energies of H, O and small molecules on Ru, Rh and Ir, derived from measurements, the mean absolute error was 0.33 eV (29% of the mean size) in rev-vdW-DF2, 0.49 (43%) in r²SCAN+rVV10, 0.33 (29%) in optB88-vdW and 0.29 (25%) in RPBE. In rev-vdW-DF2, all of them were too strong. RPBE's error is mostly that of NH₃ and two alkanes, which it binds too weakly or not at all. In rev-vdW-DF2, 7 differences between them of over 0.2 eV (0.61 on average) were 25% off, and 100% had the right sign. So rev-vdW-DF2 missed our pass mark (0.2 eV and 25%, with differences under 50% off and 85% right in sign). Trends between faces are barely tested. No measured case had a halogen, a precursor or a large ligand, or was on Mo or a compound.", "A random 75 early fragments were searched again, about three times as hard and from another seed. In rev-vdW-DF2 that found a state over 0.1 eV lower (3% of a mean formation energy) in 6 of them, by at most 0.8 eV. The larger ones among them had had about 50 to 65 starts on PET-MAD, where later ones have 112."], "first_starts_that_became_something_else_on_PET-MAD": {"cyclo[C(O)CH2CN]*": 1}, "formation_energy_eV": {"reaction": "3 CH4(g) + NH3(g) + H2O(g) → CH2C(O)NC* + 7.5 H2(g)", "rev-vdW-DF2": 2.92, "r²SCAN+rVV10": 3.25, "optB88-vdW": 2.94, "RPBE": 4.62, "range": "1.70 eV, 50% of their mean size (0.33 eV without RPBE)", "signs": "agree"}, "in_rev-vdW-DF2": {"bonded": "C to 3 Ru; N to 1 Ru; C to 2 Ru; C to 1 Ru; O to 1 Ru", "bonds_to_the_slab_Å": {"C1–Ru(s)": [2.0, 2.07, 2.1], "N2–Ru(s)": [2.36], "C3–Ru(s)": [2.28, 2.54], "C4–Ru(s)": [2.2], "O7–Ru(s)": [1.99]}, "own_bonds_Å": {"C1–N2": 1.34, "N2–C3": 1.39, "C3–C4": 1.44, "C4–H5": 1.09, "C4–H6": 1.09, "C3–O7": 1.32}, "bader_charge_e": -1.13, "bader_charges_e": {"C1": 0.05, "N2": -1.09, "C3": 0.96, "C4": -0.14, "H5": 0.06, "H6": 0.06, "O7": -1.03}, "work_function_eV": {"clean": 4.87, "with_it": 4.9}, "d_band_centre_of_the_bonded_atoms_when_clean_eV": -1.45, "largest_move_of_a_slab_atom_Å": 0.13, "wavenumbers_cm-1": "132 164 210 279 320 394 408 455 490 620 641 681 837 871 954 1187 1227 1292 1412 3031 3132", "poses_and_their_eV_above_it_on_the_structures_mesh": [["C to 3 Ru; N to 1 Ru; C to 2 Ru; C to 1 Ru; O to 1 Ru", 0.0], ["C to 3 Ru; N to 2 Ru; C to 1 Ru; O to 1 Ru", 0.04], ["C to 4 Ru; N to 2 Ru; C to 1 Ru; O to 1 Ru", 0.07], ["C to 3 Ru; N to 2 Ru; C to 1 Ru; O to 1 Ru", 0.12], ["C to 4 Ru; N to 2 Ru; C to 1 Ru; O to 1 Ru", 0.16]], "structure_Å": "C1 0.00 0.00 0.01; N2 0.74 -0.56 0.97; C3 1.78 0.07 1.64; C4 2.80 -0.82 2.14; H5 3.66 -0.36 2.63; H6 2.46 -1.78 2.53; O7 1.86 1.39 1.72; Ru(s) 0.55 -1.33 -1.52; Ru(s) 0.26 1.46 -1.44; Ru(s) -1.89 -0.17 -0.64; Ru(s) 2.82 -1.04 -0.05; Ru(s) 2.59 1.73 -0.11"}, "run_times": ["a search for a fragment's poses with the learned potential PET-MAD (87 atoms): 559 s on 16 vCPUs (Intel Xeon).", "relaxations with a learned potential, and not DFT (87 atoms): 30 s on one shared H100.", "rev-vdW-DF2 relaxation of a slab, 6 runs (80 to 87 atoms): 45 to 273 s each on 16 vCPUs (AMD EPYC, Intel Xeon).", "rev-vdW-DF2 single point on a slab, with a search for lower electronic states, 4 runs (80 to 87 atoms): 29 to 1,125 s each on 16 vCPUs (AMD EPYC, Intel Xeon).", "r²SCAN+rVV10 single point on a slab, with a search for lower electronic states, 2 runs (80 to 87 atoms): 156 to 382 s each on 16 vCPUs (AMD EPYC, Intel Xeon).", "optB88-vdW single point on a slab, with a search for lower electronic states, 2 runs (80 to 87 atoms): 54 to 107 s each on 16 vCPUs (AMD EPYC).", "RPBE single point on a slab, with a search for lower electronic states, 2 runs (80 to 87 atoms): 37 to 49 s each on 16 vCPUs (AMD EPYC).", "rev-vdW-DF2 force constants of an adsorbate by finite differences in the DFT code, 2 runs (87 atoms): 433 to 688 s each on 16 vCPUs (AMD EPYC, Intel Xeon)."]}